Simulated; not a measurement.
{"material": "amorphous SiO₂/largely crystalline HfO₂ with an oxide layer of 75% Na and 25% Sn", "family": "dipole layers between amorphous silica and largely crystalline hafnia", "design": {"dopant": "Sn", "codopant": "Na", "share": 75}, "added_cations_1e14_per_cm2": {"Na": 5.44, "Sn": 1.81}, "method": "Learned potentials made this structure. NEP89 quenched the two films, and PET-MAD relaxed them, and then, with every mass set to 25 u, melted the middle of the stack at 5000 K, held it at 3200 K for 4.5 ps, cooled it to 1400 K in 9 ps and then to 100 K, and relaxed it. r²SCAN at 500 eV (PAW, Γ point, dipole correction) then relaxed it for up to 12 steps, towards 0.12 eV/Å. Atoms tagged 0 stayed where the potentials put them, and those tagged 2 moved as one body. The undoped stacks' and crystalline oxides' values were calculated beforehand in the DFT code, with the same PAW files. A threshold shift is the vacuum step of a blank, which is the same stack with a layer of HfO₂, less this stack's.", "check_against_measurements": "This method missed its check: for six elements, differences between mean shifts were 0.32 V off, where 0.25 was allowed and predicting no change gives 0.44. That supports a large change's direction, and not its size. The other quantities are unchecked. No measured shift was compared for Na. No measured shift was compared for Sn.", "limits": "There is no silicon channel, gate metal or fixed charge, and the layer was put at the interface by hand. The potentials have no explicit long-range electrostatics. PET-MAD's energies favour large dipoles more than r²SCAN's do, so it probably exaggerates differences between layers. The slab's free faces can set its gap. The melt's height is fixed by an assumed volume for each oxide, which the added thickness mostly repeats.", "note": "This is one small glass. Its step scatters from glass to glass by 0.6 to 1.2 V, depending on the layer, so only the mean of many is a prediction. A state's shares are as the DFT code divides it among the atoms, and another division would give other shares.", "zero_of_the_shifts": "The blank only adds HfO₂ to HfO₂, which should shift nothing, yet its vacuum step lies 0.26 ± 0.05 V from that of the stack with no layer, for an unknown cause. So the zero of these shifts is unsure by about that much, and those from the blank were mostly more negative than the measured ones.", "threshold_shift_of_all_cells_V": {"mean": -1.238, "standard_error": 0.077, "cells": 121, "mean_from_the_stack_with_no_layer": -0.966}, "r2SCAN": {"vacuum_step_hafnia_less_silica_eV": -0.862, "slab_gap_eV": 3.965, "highest_filled_state_shares": {"O": 0.94, "Si": 0.0, "Hf": 0.05, "Na": 0.01, "Sn": 0.0}, "lowest_empty_state_shares": {"O": 0.5, "Si": 0.02, "Hf": 0.35, "Na": 0.05, "Sn": 0.08}, "threshold_shift_V": -0.503, "largest_force_left_eV_per_angstrom": 0.416, "dopants": {"Na": {"effective_coordination_number": 3.98, "oxygen_bond_angstrom": 2.365, "share_of_its_oxygens_on_Si": 0.71, "share_of_its_oxygens_on_Hf": 0.62}, "Sn": {"effective_coordination_number": 4.88, "oxygen_bond_angstrom": 1.993, "share_of_its_oxygens_on_Si": 0.56, "share_of_its_oxygens_on_Hf": 0.44}}, "Si_O_Si_bridges": 40, "oxygens_on_one_Si": 16, "O_O_bonds": 0}, "structure_from_the_learned_potentials": {"cell_angstrom": [10.5, 10.5, 28.0], "elements": "O O O O O Si Si O Si Si Si Si O O O O O O Si O O O Si O Si Si O Si Si O O O O O O Si O O O O Si O O O O Si Si Si O O O Si Si Si O O O O O O O Si O O O Si O O Si Si O O Hf O O O Hf Hf O O O O Hf O O Hf O O Hf O Hf O O O Hf O O O O O Hf Hf O O O O O O O Hf O O O O O O O Hf Hf Hf Hf O O O O O Hf O O Hf Hf O O Hf Hf O O Hf Hf O Hf Hf O O O O Na O O O O Na O Na Na Na Na Sn Sn", "tags": "000111011101001011000011101100111010001100010100101011000010011110001111122112112121112111222211122221122222211211121122211122222212112112111221111111111111111", "positions_angstrom": [[0.65, 7.372, 8.505], [7.923, 1.244, 8.734], [8.606, 9.774, 5.721], [0.962, 6.065, 14.753], [2.312, 0.313, 11.335], [7.564, 7.016, 9.904], [7.054, 9.508, 6.164], [7.504, 5.839, 10.998], [7.897, 2.901, 9.109], [6.898, 10.071, 13.756], [3.577, 5.791, 7.096], [2.266, 0.332, 13.01], [9.646, 9.429, 8.029], [1.666, 3.479, 5.169], [9.137, 7.526, 10.02], [0.365, 2.667, 7.267], [1.368, 4.656, 17.15], [2.729, 6.389, 10.835], [6.63, 6.561, 6.899], [2.725, 1.775, 6.791], [2.504, 6.864, 6.497], [7.392, 6.573, 8.344], [0.473, 2.57, 13.813], [10.409, 1.212, 10.9], [7.235, 2.561, 13.558], [6.426, 0.661, 8.471], [5.567, 0.197, 9.83], [9.506, 2.458, 11.433], [10.016, 9.482, 6.461], [9.395, 3.806, 5.396], [9.155, 3.276, 10.089], [10.396, 3.347, 12.48], [2.479, 7.73, 12.835], [0.58, 0.2, 6.278], [6.169, 9.878, 12.321], [1.262, 1.297, 7.28], [8.175, 3.65, 7.709], [7.003, 2.709, 5.47], [6.531, 3.272, 9.864], [3.869, 3.974, 10.717], [0.353, 3.848, 6.12], [1.536, 0.612, 8.709], [5.041, 6.431, 7.188], [1.848, 1.903, 13.291], [3.737, 4.37, 6.35], [3.684, 7.24, 11.899], [5.783, 1.675, 5.779], [3.136, 2.977, 5.785], [8.197, 2.081, 12.283], [4.432, 2.27, 5.052], [0.659, 3.631, 14.983], [7.929, 3.869, 6.123], [3.639, 5.379, 9.942], [1.06, 0.268, 10.279], [6.676, 9.743, 7.737], [6.801, 7.912, 5.994], [5.627, 1.62, 7.414], [6.175, 0.134, 5.338], [4.285, 8.57, 11.109], [0.434, 5.36, 6.737], [0.163, 8.031, 6.044], [10.16, 8.438, 9.193], [0.506, 9.262, 10.283], [6.676, 1.143, 14.184], [1.128, 9.88, 13.746], [0.928, 6.899, 6.95], [2.892, 5.455, 8.528], [7.207, 5.324, 6.012], [5.678, 9.358, 10.882], [1.612, 4.825, 15.55], [10.0, 1.516, 14.514], [4.808, 6.24, 12.509], [7.266, 3.4, 16.802], [1.696, 0.413, 20.935], [10.44, 8.519, 22.945], [6.912, 7.0, 19.383], [5.871, 4.699, 11.282], [3.443, 1.83, 21.418], [8.872, 4.616, 17.17], [3.647, 0.129, 13.765], [6.945, 0.46, 22.89], [3.159, 4.621, 15.234], [10.441, 7.078, 21.422], [5.53, 7.082, 17.107], [6.435, 9.136, 15.006], [8.674, 0.526, 18.647], [5.192, 8.193, 21.131], [5.556, 2.231, 17.476], [10.264, 8.204, 17.532], [3.654, 4.667, 18.363], [5.193, 9.666, 22.52], [8.704, 5.665, 20.936], [3.443, 0.461, 22.891], [8.69, 8.191, 21.134], [3.514, 10.36, 15.869], [3.401, 1.261, 19.19], [8.438, 1.834, 17.219], [6.939, 8.519, 22.948], [5.192, 2.944, 21.128], [6.944, 5.709, 22.89], [5.193, 4.416, 22.519], [1.885, 5.949, 18.66], [8.975, 9.839, 16.748], [10.446, 5.71, 22.895], [3.443, 5.711, 22.893], [3.444, 8.521, 22.946], [8.704, 0.413, 20.936], [1.695, 5.663, 20.936], [10.445, 0.459, 22.893], [8.415, 5.787, 18.718], [5.626, 4.275, 15.938], [8.693, 2.942, 21.133], [10.447, 8.327, 15.406], [0.056, 1.683, 19.13], [8.43, 7.324, 17.313], [1.692, 8.191, 21.135], [1.547, 7.353, 17.342], [5.211, 5.989, 18.752], [3.441, 7.081, 21.42], [6.94, 7.08, 21.422], [1.693, 9.666, 22.521], [7.02, 9.788, 18.57], [6.719, 4.59, 18.506], [10.366, 6.634, 19.149], [5.198, 0.417, 20.935], [10.445, 3.269, 22.942], [8.693, 9.665, 22.52], [6.941, 3.27, 22.944], [1.696, 2.942, 21.131], [1.695, 4.415, 22.52], [1.528, 0.401, 18.851], [3.445, 3.269, 22.945], [3.374, 8.385, 15.458], [4.075, 3.459, 16.775], [6.942, 1.832, 21.42], [10.417, 9.591, 18.953], [3.314, 1.874, 15.9], [8.696, 4.415, 22.52], [5.399, 0.716, 18.762], [7.076, 1.644, 19.42], [6.709, 8.627, 16.942], [10.444, 1.828, 21.419], [5.194, 5.666, 20.934], [3.472, 7.016, 19.338], [7.907, 3.419, 14.746], [6.028, 3.4, 12.86], [10.39, 2.916, 17.091], [1.794, 10.334, 16.968], [6.749, 8.368, 10.226], [4.949, 9.974, 17.198], [8.468, 9.738, 13.513], [4.812, 6.307, 14.951], [5.131, 5.944, 9.831], [0.487, 6.094, 10.938], [4.001, 2.781, 13.76], [4.046, 1.932, 9.937], [9.167, 5.388, 15.011], [1.73, 7.897, 14.62], [9.79, 10.129, 14.884]]}, "structure_after_r2SCAN": {"cell_angstrom": [10.5, 10.5, 28.0], "elements": "O O O O O Si Si O Si Si Si Si O O O O O O Si O O O Si O Si Si O Si Si O O O O O O Si O O O O Si O O O O Si Si Si O O O Si Si Si O O O O O O O Si O O O Si O O Si Si O O Hf O O O Hf Hf O O O O Hf O O Hf O O Hf O Hf O O O Hf O O O O O Hf Hf O O O O O O O Hf O O O O O O O Hf Hf Hf Hf O O O O O Hf O O Hf Hf O O Hf Hf O O Hf Hf O Hf Hf O O O O Na O O O O Na O Na Na Na Na Sn Sn", "tags": "000111011101001011000011101100111010001100010100101011000010011110001111122112112121112111222211122221122222211211121122211122222212112112111221111111111111111", "positions_angstrom": [[0.65, 7.372, 8.505], [7.923, 1.244, 8.734], [8.606, 9.774, 5.721], [1.33, 6.283, 14.591], [2.483, 0.45, 11.194], [7.618, 7.07, 9.879], [7.054, 9.508, 6.164], [7.556, 5.905, 10.985], [7.926, 2.896, 9.101], [7.307, 10.28, 13.594], [3.577, 5.791, 7.096], [2.583, 0.7, 12.833], [9.646, 9.429, 8.029], [1.666, 3.479, 5.169], [9.173, 7.599, 10.044], [0.365, 2.667, 7.267], [1.95, 4.901, 16.949], [2.827, 6.566, 10.786], [6.63, 6.561, 6.899], [2.725, 1.775, 6.791], [2.504, 6.864, 6.497], [7.392, 6.573, 8.344], [0.751, 2.906, 13.56], [10.541, 1.331, 10.962], [7.38, 2.799, 13.522], [6.426, 0.661, 8.471], [5.606, 0.252, 9.842], [9.662, 2.655, 11.36], [10.016, 9.482, 6.461], [9.395, 3.806, 5.396], [9.254, 3.301, 9.955], [10.587, 3.68, 12.265], [2.533, 7.862, 12.8], [0.58, 0.2, 6.278], [6.436, 9.997, 12.262], [1.262, 1.297, 7.28], [8.175, 3.65, 7.709], [7.003, 2.709, 5.47], [6.583, 3.301, 9.886], [3.893, 4.093, 10.765], [0.353, 3.848, 6.12], [1.536, 0.612, 8.709], [5.041, 6.431, 7.188], [2.103, 2.268, 12.957], [3.737, 4.37, 6.35], [3.762, 7.385, 11.885], [5.783, 1.675, 5.779], [3.136, 2.977, 5.785], [8.351, 2.417, 12.246], [4.432, 2.27, 5.052], [1.097, 3.871, 14.773], [7.929, 3.869, 6.123], [3.666, 5.469, 9.936], [1.127, 0.34, 10.284], [6.676, 9.743, 7.737], [6.801, 7.912, 5.994], [5.627, 1.62, 7.414], [6.175, 0.134, 5.338], [4.391, 8.733, 11.181], [0.434, 5.36, 6.737], [0.163, 8.031, 6.044], [10.213, 8.477, 9.205], [0.548, 9.332, 10.298], [6.998, 1.312, 14.115], [1.566, 10.29, 13.709], [0.928, 6.899, 6.95], [2.892, 5.455, 8.528], [7.207, 5.324, 6.012], [5.8, 9.448, 10.894], [2.05, 5.061, 15.326], [10.246, 1.872, 14.213], [4.896, 6.373, 12.457], [7.66, 3.876, 16.75], [2.205, 0.993, 20.571], [10.949, 9.098, 22.581], [7.358, 7.54, 18.965], [5.924, 4.788, 11.244], [3.952, 2.41, 21.055], [9.306, 5.142, 16.893], [4.014, 0.664, 13.527], [7.454, 1.04, 22.526], [3.615, 4.89, 15.029], [10.95, 7.658, 21.058], [5.879, 7.549, 16.855], [7.031, 9.287, 14.848], [9.177, 1.034, 18.345], [5.701, 8.773, 20.768], [5.953, 2.637, 17.079], [10.843, 8.758, 17.27], [4.04, 4.988, 18.388], [5.702, 10.246, 22.156], [9.212, 6.244, 20.572], [3.951, 1.04, 22.528], [9.198, 8.77, 20.77], [3.917, 10.726, 15.616], [3.888, 1.849, 18.814], [8.909, 2.348, 16.939], [7.448, 9.099, 22.584], [5.701, 3.524, 20.764], [7.453, 6.289, 22.527], [5.702, 4.996, 22.155], [2.422, 6.375, 18.39], [9.66, 10.411, 16.521], [10.954, 6.289, 22.531], [3.952, 6.291, 22.529], [3.952, 9.1, 22.582], [9.212, 0.993, 20.572], [2.204, 6.243, 20.572], [10.954, 1.038, 22.529], [8.946, 6.351, 18.435], [5.887, 5.07, 16.448], [9.202, 3.522, 20.769], [10.776, 8.62, 15.125], [0.558, 2.23, 18.778], [8.989, 7.893, 17.051], [2.201, 8.771, 20.771], [2.033, 7.651, 16.853], [5.722, 6.26, 18.352], [3.95, 7.661, 21.057], [7.449, 7.66, 21.058], [2.202, 10.246, 22.157], [7.527, 10.313, 18.303], [7.384, 4.999, 18.551], [10.93, 7.196, 18.826], [5.706, 0.997, 20.571], [10.953, 3.849, 22.579], [9.202, 10.244, 22.157], [7.45, 3.85, 22.58], [2.204, 3.521, 20.767], [2.204, 4.995, 22.156], [2.021, 0.939, 18.51], [3.954, 3.849, 22.581], [3.916, 8.791, 15.054], [4.314, 3.823, 16.741], [7.451, 2.412, 21.056], [10.949, 10.111, 18.752], [3.518, 2.205, 15.87], [9.205, 4.995, 22.156], [5.891, 1.177, 18.432], [7.534, 2.2, 19.044], [7.142, 8.974, 16.829], [10.953, 2.408, 21.055], [5.703, 6.246, 20.57], [3.974, 7.476, 18.949], [7.936, 3.787, 14.674], [6.1, 3.535, 12.849], [10.785, 3.418, 16.852], [2.236, 10.441, 16.764], [6.787, 8.411, 10.193], [5.41, 10.396, 16.904], [8.87, 10.066, 13.208], [5.267, 6.746, 14.78], [5.169, 5.993, 9.777], [0.654, 6.493, 11.438], [4.08, 3.135, 13.608], [4.149, 2.025, 10.046], [9.51, 6.028, 14.867], [2.156, 8.103, 14.709], [10.197, 10.465, 14.581]]}, "run_times": ["melt and quench of 2 cells with the learned potential PET-MAD, 64 runs (159 atoms): 3,221 to 5,228 s each on 4 vCPUs (AMD EPYC, Intel Xeon).", "r²SCAN relaxation, 124 runs (159 atoms): 97 to 925 s each on 16 vCPUs (AMD EPYC, Intel Xeon).", "HSE06 single point, 4 runs (159 atoms): 355 to 766 s each on 16 vCPUs (AMD EPYC, Intel Xeon)."]}